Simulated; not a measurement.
{"formula": "NdBi2O4Cl", "space_group": "P4/mmm", "property": "band gap", "method": {"name": "HSE06, without phonons or spin–orbit coupling, but for the values that name the coupling", "program": "our DFT code", "known_error": "In our tests on six semiconductors with 4f electrons in the core, HSE06's gap was narrower than the measured one, mostly an edge of absorption, by 0.35 eV on average and by up to 0.6."}, "notes": ["Real 4f levels can lie within the gap, and absorb light below it.", "The remaining notes are on the crystal's structure and ground state.", "Nd is calculated as trivalent, with its 4f electrons held in the core, so their moment and levels are left out. Its PAW file is pslibrary's, regenerated with an added f projector that was set by agreement with VASP.", "The ground state's values with spin–orbit coupling are our DFT code's without it, plus the changes that VASP finds in r²SCAN, since our DFT code can't add it with our PAW files that hold 4f electrons in the core."], "caution": "The crystal's structure or ground state is in some doubt; see the notes after the results.", "structure": {"cell": {"a": 3.925, "c": 9.087}, "sites": [["Nd", "1a", 0, 0, 0], ["Bi", "2h", 0.5, 0.5, 0.281], ["O", "4i", 0, 0.5, 0.1621], ["Cl", "1b", 0, 0, 0.5]], "relaxed_in": "r²SCAN", "starting_structure": "a measured one from the Crystallography Open Database"}, "values": {"band_gap_eV": 2.25, "gap_type": "indirect", "valence_top_at": "R", "conduction_bottom_at": "Γ", "least_direct_gap_eV": 2.71, "least_direct_gap_at": "Γ", "band_gap_with_spin_orbit_eV": 2.1, "least_direct_gap_with_spin_orbit_eV": 2.58}, "ground_state": {"method": "r²SCAN", "program": "our DFT code", "energy_above_hull_meV_per_atom": 0, "band_gap_eV": 1.73, "band_gap_with_spin_orbit_eV": 1.59, "magnetic_order_without_4f_moments": "none"}, "notes_on_the_results": {"notes": ["The gap with spin–orbit coupling is HSE06's, less the 0.15 eV that the coupling takes from the gap in VASP's r²SCAN on this structure. That is only an estimate, and may be too wide, since VASP's band edges weren't searched for. The least direct gap with it is estimated in the same way. The coupling can't be added in our DFT code, since our PAW files with 4f electrons in the core are only scalar-relativistic.", "The remaining notes are on the crystal's structure and ground state.", "The ground state's band edges weren't searched for again with spin–orbit coupling, so its gap with that may be too wide."]}, "run_times": {"this_property": ["Our DFT code, HSE06 single point with band energies (8 atoms, 64 k-points, bands at 1 k-point): 19 s on 16 vCPUs (AMD EPYC)."]}}